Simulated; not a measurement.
{"formula": "LiTlPtF6", "space_group": "P-31c", "property": "relaxed structure and formation energy", "method": {"name": "r²SCAN", "program": "dft", "known_error": "On oxides and halides in our tests, it missed measured formation enthalpies by 0.07 eV per atom and volumes by 1% on average. Its competing phases and elements may have used any of our builds. Put on one zero, their energies agreed within 0.13 meV per atom in nine of ten, but about one magnetic run in fifty ended in another state."}, "notes": ["A learned potential took the relaxation's first steps, and DFT finished it. No distortion of lower symmetry was looked for, except any that an order of spins or orbitals brings, so the crystal may be unstable against one.", "The values with spin–orbit coupling rest on a further run, with no atom moved. All the others leave it out.", "The hull is built from a list of measured and predicted phases of these elements, in the same method. Most of those were relaxed by a learned potential and then loosely by DFT, which in a few left the potential's cell as it was.", "In our tests the cohesive energies of 22 transition metals missed by 0.4 eV per atom on average, and a compound carries its elements' errors in proportion.", "Without spin–orbit coupling, which lowers free atoms of Tl, Pb, Bi and Po, the cohesive energy is too high.", "The formation energy is relative to bcc Li, hcp Tl, fcc Pt and F₂ molecules.", "Our list of phases has no other structure of this formula, so none was compared.", "In our tests on compounds of Rh, Ir, Pd, Pt or Au with oxygen or a halogen, the gap in r²SCAN was typically 30 to 50% narrower than HSE06's, which may itself be too wide."], "values": {"formation_energy_eV_per_atom": -2.074, "energy_above_hull_meV_per_atom": 30, "cohesive_energy_eV_per_atom": 3.7, "band_gap_eV": 2.87, "gap_is_direct": false, "least_direct_gap_eV": 2.89, "density_g_per_cm3": 5.9, "volume_Å3_per_atom": 16.27, "magnetic_order": "none", "formation_energy_with_spin_orbit_eV_per_atom": -2.068, "band_gap_with_spin_orbit_eV": 2.79, "least_direct_gap_with_spin_orbit_eV": 2.79, "dimensions_of_bonding": 3, "is_polar": false, "nearest_neighbours_Å": {"Pt–F": 1.95, "Li–F": 2.05, "Tl–F": 2.75}, "neighbours": {"Li": "6 F at 2.05 Å [LiF₆ octahedron, angles 79 to 95°]", "Tl": "6 F at 2.75 Å", "Pt": "6 F at 1.95 Å [PtF₆ octahedron, angles 84 to 92°]", "F": "1 Pt at 1.95 Å, 1 Li at 2.05 Å and 1 Tl at 2.75 Å"}, "shortest_distances_of_other_pairs_Å": {"Li–Pt": 3.02}, "lowest_mixture_of_other_formulas": [{"formula": "Li2PtF6", "space_group": "P4_2/mnm", "share_of_atoms": 0.5, "formation_energy_eV_per_atom": -2.35, "structure_is_from": "the Materials Project"}, {"formula": "Tl2PtF6", "space_group": "P-3m1", "share_of_atoms": 0.5, "formation_energy_eV_per_atom": -1.858, "structure_is_from": "OQMD"}], "energy_above_that_mixture_meV_per_atom": 30}, "structure": {"cell": {"a": 5.239, "c": 12.321}, "sites": [["Li", "2c", "1/3", "2/3", 0.25], ["Tl", "2b", 0, 0, 0], ["Pt", "2d", "2/3", "1/3", 0.25], ["F", "12i", 0.0146, 0.3673, 0.6624]], "relaxed_in": "r²SCAN", "before_relaxation": {"source": "a calculated one from the Alexandria database", "space_group": "P-31c", "cell": {"a": 5.395, "c": 12.219}, "sites": [["Li", "2c", "1/3", "2/3", 0.25], ["Tl", "2b", 0, 0, 0], ["Pt", "2d", "2/3", "1/3", 0.25], ["F", "12i", 0.0177, 0.3722, 0.6603]]}}, "notes_on_the_results": {"notes": ["Through its 6 F, Li shares edges with 3 Pt, and corners with 6 Tl. Through its 6 F, Tl shares corners with 6 Li and 6 Pt. Through its 6 F, Pt shares edges with 3 Li, and corners with 6 Tl.", "No moments survive from a start with parallel spins.", "The band gap is indirect, from a point near k = (0.66, −0.32, 0.45) to M. The least direct gap lies at a point near k = (0.6, −0.28, 0.46). Here k is in the reciprocal axes of the conventional cell."]}, "run_times": {"relaxation_and_ground_state": ["The learned potential PET-MAD, first guess at the structure, which DFT may not use (18 atoms): 17 s on 4 vCPUs (AMD EPYC).", "r²SCAN single point, 2 runs (18 atoms): 8 s (32 k-points) and 9 s (48 k-points, spin-polarised) on 4 vCPUs (Intel Xeon).", "r²SCAN relaxation (18 atoms, 48 k-points, 7 steps): 12 s on 4 vCPUs (Intel Xeon).", "r²SCAN relaxation (18 atoms, 147 k-points, 2 steps): 10 s on 16 vCPUs (Intel Xeon).", "r²SCAN single point with band energies, 2 runs (18 atoms, 48 k-points): 8 s (bands at 42 k-points) and 11 s (bands at 37 k-points) on 16 vCPUs (Intel Xeon).", "r²SCAN single point with band energies (18 atoms, 48 k-points, bands at 32 k-points): 12 s on 4 vCPUs (Intel Xeon).", "r²SCAN+SOC single point with band energies (18 atoms, 32 k-points, bands at 11 k-points): 17 s on 16 vCPUs (Intel Xeon).", "Together these used 16 vCPU-minutes."]}}